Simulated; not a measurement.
{"formula": "Fe2Ti2O7", "space_group": "C2/m", "property": "relaxed structure and formation energy", "method": {"name": "r²SCAN+U (U = 2.5 eV on Fe and 1.4 eV on Ti)", "program": "dft", "known_error": "On oxides and halides with a U in our tests, it missed measured formation enthalpies by 0.03 eV per atom and volumes by 1% on average. Its competing phases and elements may have used one too. Put on one zero, their energies agreed within 0.13 meV per atom in nine of ten, but about one magnetic run in fifty ended in another state."}, "notes": ["A learned potential took the relaxation's first steps, and DFT finished it. No distortion of lower symmetry was looked for, except any that an order of spins or orbitals brings, so the crystal may be unstable against one.", "The hull is built from a list of measured and predicted phases of these elements, in the same method. Most of those were relaxed by a learned potential and then loosely by DFT, which in a few left the potential's cell as it was.", "The energies of the metals with a U, and of O₂, F₂ and Cl₂, each have a shift that is fitted to measured formation enthalpies.", "A label such as O1 counts that element's sites, in the structure's order.", "The formation energy is relative to Fe's fitted energy, Ti's fitted energy and O₂'s fitted energy.", "Our list of phases has no other structure of this formula, so none was compared.", "In our tests on oxides, the gap in r²SCAN with a U missed measured ones by 0.5 eV on average, and was about as often too wide as too narrow.", "r²SCAN+U can choose the wrong magnetic order, or give one to a crystal that really has none."], "structure": {"cell": {"a": 6.25, "b": 8.59, "c": 5.131, "beta": 100.99}, "sites": [["Fe", "4g", 0, 0.3132, 0], ["Ti", "4i", 0.2545, 0, 0.3928], ["O", "2c", 0, 0, 0.5], ["O", "4i", 0.4364, 0, 0.7383], ["O", "8j", 0.2259, 0.1796, 0.1964]], "relaxed_in": "r²SCAN+U (U = 2.5 eV on Fe and 1.4 eV on Ti)", "before_relaxation": {"source": "a calculated one from the Alexandria database", "space_group": "C2/m", "cell": {"a": 6.28, "b": 8.702, "c": 5.188, "beta": 100.75}, "sites": [["Fe", "4g", 0, 0.3148, 0], ["Ti", "4i", 0.2544, 0, 0.3919], ["O", "2c", 0, 0, 0.5], ["O", "4i", 0.4326, 0, 0.7378], ["O", "8j", 0.2257, 0.178, 0.1962]]}}, "values": {"formation_energy_eV_per_atom": -2.484, "energy_above_hull_meV_per_atom": 91, "band_gap_eV": 2.66, "gap_is_direct": false, "least_direct_gap_eV": 2.7, "density_g_per_cm3": 3.92, "volume_Å3_per_atom": 12.29, "magnetic_order": "antiferromagnetic", "kind_of_order_is_decided_in_this_method": true, "net_moment_μB_per_formula_unit": 0.0, "dimensions_of_bonding": 3, "is_polar": false, "nearest_neighbours_Å": {"Ti–O": 1.78, "Fe–O": 1.94}, "neighbours": {"Fe": "6 O (2 at 1.94, 2 at 2.08 and 2 at 2.15 Å)", "Ti": "5 O (4 at 1.78 to 1.92 and 1 at 2.16 Å) [TiO₅ trigonal bipyramid]", "O1": "2 Ti at 1.78 Å (180° apart)", "O2": "2 Ti at 1.92 and 2.16 Å and 2 Fe at 2.08 Å", "O3": "1 Ti at 1.83 Å and 2 Fe at 1.94 and 2.15 Å"}, "shortest_distances_of_other_pairs_Å": {"Ti–Ti": 3.06, "Fe–Ti": 3.19, "Fe–Fe": 3.21}, "lowest_mixture_of_other_formulas": [{"formula": "TiO2", "space_group": "I4_1/amd", "share_of_atoms": 0.545, "formation_energy_eV_per_atom": -3.301, "structure_is_from": "the Materials Project"}, {"formula": "Fe2O3", "space_group": "R-3c", "share_of_atoms": 0.455, "formation_energy_eV_per_atom": -1.703, "structure_is_from": "the Materials Project"}], "energy_above_that_mixture_meV_per_atom": 91}, "measured": ["Measured on Fe10Ti10O35 (phase not stated): optical gap 2.5 eV."], "notes_on_the_results": {"notes": ["Through its 6 O, Fe shares edges with 3 Fe and 2 Ti, and corners with 4 Ti. Through its 5 O, Ti shares edges with 2 Fe and 1 Ti, and corners with 4 Fe and 1 Ti (Ti–O–Ti 180°).", "The TiO₂ in the mixture lies 8 meV per atom below its usual form, which is in space group P4_2/mnm (COD 9001681).", "The relaxed crystal is itself among the listed phases, one from Alexandria.", "Occupations of the d shells' natural orbitals, out of 1 for each spin, with U = 2.5 eV on Fe and 1.4 eV on Ti: Fe, majority 1.00 × 2, 0.99 × 3 and minority 0.24 × 2, 0.11, 0.10, 0.08; Ti, 0.29, 0.25, 0.23, 0.17 × 2 in both spins.", "The band gap is indirect, from Γ to a point near k = (0.18, 0, −0.37). The least direct gap lies at a point near k = (0.03, 0, −0.06). Here k is in the reciprocal axes of the conventional cell."]}, "run_times": {"relaxation_and_ground_state": ["The learned potential PET-OMat, first guess at the structure, which DFT may not use (11 atoms): 8 s on 4 vCPUs (Intel Xeon).", "r²SCAN+U single point, 18 runs (spin-polarised): from 6 s (22 atoms, 24 k-points, light settings) to 28 s (11 atoms, 288 k-points) on 4 vCPUs, summing to 4.1 min.", "r²SCAN+U relaxation, 2 runs (11 atoms, 80 k-points, spin-polarised): 34 s (6 steps) and 36 s (7 steps) on 4 vCPUs (Intel Xeon).", "r²SCAN+U single point (11 atoms, 48 k-points, light settings): 5 s on 4 vCPUs (AMD EPYC 9R14).", "r²SCAN+U single point with band energies, 2 runs (11 atoms, 288 k-points, spin-polarised): 50 s (bands at 10 k-points) and 65 s (bands at 145 k-points) on 4 vCPUs.", "r²SCAN+U single point with band energies (11 atoms, 288 k-points, bands at 15 k-points, spin-polarised): 13 s on 16 vCPUs (AMD EPYC).", "Together these used 33 vCPU-minutes."]}}